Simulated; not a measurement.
{"formula": "CuAuAl2Te4", "space_group": "I-4", "property": "electric field gradients and quadrupole couplings", "method": {"name": "r²SCAN+rVV10", "program": "dft", "known_error": "These runs use's own PAW data, which differ from the ground state's."}, "notes": ["The gradients are for atoms at rest. Vzz is the tensor's principal value of largest size. A coupling is the size of eQVzz/h, for the isotope's tabulated quadrupole moment Q (Stone, IAEA, INDC(NDS)-0833, 2021). A site's number counts its element's sites in the structure's order.", "Spin–orbit coupling is left out, which can move the gradients at and beside Au and Te. In our tests it moved some heavy elements' by next to nothing, and Bi's in Bi₂Se₃ by over half.", "The remaining notes are on the crystal's structure and ground state.", "r²SCAN+rVV10 puts Cu's and Ag's filled d levels too high, so such a compound's gap is typically 0.6 to 1.1 eV too narrow, and can close.", "With spin–orbit coupling a gap in r²SCAN+rVV10 is usually too narrow, so it needn't be nearer the real one than the gap without."], "structure": {"cell": {"a": 6.12, "c": 12.072}, "sites": [["Cu", "2a", 0, 0, 0], ["Au", "2c", 0, 0.5, 0.25], ["Al", "2b", 0, 0, 0.5], ["Al", "2d", 0, 0.5, 0.75], ["Te", "8g", 0.2388, 0.2521, 0.88]], "relaxed_in": "r²SCAN+rVV10", "starting_structure": "a calculated one from the Open Quantum Materials Database"}, "values": {"sites": {"Cu": {"Vzz_1e21_V_per_m2": 0.8, "asymmetry": 0.0, "isotope": "63Cu", "quadrupole_coupling_size_MHz": 4.27, "highest_NQR_line_MHz": 2.13}, "Au": {"Vzz_1e21_V_per_m2": 1.02, "asymmetry": 0.0, "Vzz_axis": "along c", "isotope": "197Au", "quadrupole_coupling_size_MHz": 13.5, "highest_NQR_line_MHz": 6.75}, "Al1": {"Vzz_1e21_V_per_m2": 0.3, "asymmetry": 0.0, "isotope": "27Al", "quadrupole_coupling_size_MHz": 1.05, "highest_NQR_line_MHz": 0.314}, "Al2": {"Vzz_1e21_V_per_m2": -0.48, "asymmetry": 0.0, "isotope": "27Al", "quadrupole_coupling_size_MHz": 1.69, "highest_NQR_line_MHz": 0.507}, "Te": {"Vzz_1e21_V_per_m2": -15.2, "asymmetry": 0.79}}}, "ground_state": {"method": "r²SCAN+rVV10", "program": "dft", "energy_above_hull_meV_per_atom": 24, "magnetic_order": "none"}, "notes_on_the_results": {"notes": ["By Löwdin's projections in the DFT code, Au's d orbitals hold 9.82 electrons, and dxy + dx²−y² − (dxz + dyz)/2 − dz² is 0.00, with z along the axis of Vzz. These counts move charge from anions to cations, so they compare only between sites with like neighbours, and to about 0.03 electron. A positive imbalance makes Vzz more positive, but uneven p orbitals, which aren't counted, often outweigh it.", "The gradient at Au is less sure than the known error says. Those of linear gold(I) were 11 to 38% too small, and those of square-planar gold(III) up to 1.9 mm/s off, most of all where the measured one is near zero."]}, "run_times": {"this_property": ["r²SCAN+rVV10 single point with electric field gradients (8 atoms, 200 k-points): 37 s on 4 vCPUs (Intel Xeon).", "r²SCAN+rVV10 single point (8 atoms, 200 k-points): 37 s on 4 vCPUs (AMD EPYC).", "Together these used 4.9 vCPU-minutes."]}}